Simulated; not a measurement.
{"formula": "Rb2F3", "space_group": "Cmc2_1", "property": "refractive index and optical absorption", "method": {"name": "r²SCAN by independent particles, moved to HSE06's gap, without excitons, local fields, phonons or spin–orbit coupling", "program": "dft", "known_error": "We have no test on magnets, and in our tests on 54 other crystals with direct gaps over 1.2 eV, it missed the refractive index measured below the gap by 3% on average."}, "notes": ["The onsets share the error of HSE06's gap. We have no test on such magnets, and in our tests on 44 magnetic insulators of 3d metals HSE06 missed the measured gap by 0.7 eV on average.", "Coordinates of k are in the reciprocal axes of the conventional cell.", "The remaining notes are on the crystal's structure and ground state.", "Where the moments lie on non-metals, the gap in r²SCAN can be far narrower than a hybrid functional's.", "r²SCAN can choose the wrong magnetic order, or give one to a crystal that really has none."], "caution": "Some of these results are doubtful; see the notes after them.", "structure": {"cell": {"a": 7.148, "b": 7.796, "c": 7.125}, "sites": [["Rb", "8b", 0.2449, 0.1339, 0], ["F", "4a", 0, 0.0972, 0.3265], ["F", "4a", 0, 0.3404, 0.7913], ["F", "4a", 0, 0.4128, 0.2052]], "relaxed_in": "r²SCAN", "starting_structure": "a calculated one from the Alexandria database"}, "values": {"refractive_index_at_long_wavelengths": 1.66, "electronic_permittivity": 2.74, "refractive_index_at_589_nm": 1.97, "refractive_index_at_589_nm_by_polarisation": {"along a": 1.43, "along b": 2.72, "along c": 1.49}, "birefringence_at_long_wavelengths": 0.595, "birefringence_at_589_nm": 1.291, "abbe_number": null, "onset_of_direct_absorption_at_1_per_μm_eV": 2.44, "onset_above_band_gap_eV": 0.01, "onset_of_direct_absorption_at_10_per_μm_eV": 2.47, "direct_absorption_at_589_nm_per_μm": 0, "efficiency_of_an_ideal_solar_cell_0.5_μm_thick_by_direct_absorption_percent": 11.0}, "ground_state": {"method": "r²SCAN", "program": "dft", "energy_above_hull_meV_per_atom": 50, "magnetic_order": "ferromagnetic", "kind_of_order_is_decided_in_this_method": false}, "notes_on_the_results": {"notes": ["Every transition is moved up by 1.36 eV, which makes the least direct gap 2.44 eV, as in HSE06. That is also its band gap.", "The transition across r²SCAN's least direct gap, at a point near k = (0, 0.45, 0), is weak: its Kane energy 2|p|²/m is 0.02 eV, as a mean over polarisations (0.00 along a, 0.05 along b and 0.00 along c). No transition at that point up to 3.0 eV higher has a mean Kane energy of 1 eV. But absorption is strong just above that gap, so the transition across the least direct gap doesn't describe the edge.", "Some polarisation reaches 1 per μm at 2.44 eV, but from 3.28 to 3.59 eV none does, and only at 3.84 eV do they all. By axis, it is first reached at 3.84 eV along a, 2.44 eV along b and 2.49 eV along c. In between, the strongest absorption falls back to 0.00 per μm, at 3.30 eV.", "Up to 9 eV, the mean ε₂, smoothed by 0.1 eV, has peaks of 6.8 at 2.6 eV, 0.29 at 3.8 eV and 3.2 at 4.9 eV.", "The mean index rises by 1.1597 from 656 to 486 nm, for an Abbe number of 0.8, which doesn't count, since the crystal absorbs at or near those wavelengths.", "Sunlight (AM1.5G) offers 7.0 mA/cm² above the band gap of 2.44 eV, of which a film 500 nm thick on a mirror, with no reflection at its front, absorbs 5.6. With only the radiative loss of a perfect absorber with that gap, a film's efficiency would be 11.0%. That is as uncertain as the absorption near the edge.", "The shift exceeds the gap that it corrects, so the strength of the absorption near the edge is uncertain. Where that absorption is strong, the index is uncertain too, even at long wavelengths. In a magnet one shift for all transitions is crude, and those within an ion's own shell, which colour many such crystals, are missing.", "A weaker band lies below the main absorption, and the onset at 1 per μm may be either's.", "The remaining notes are on the crystal's structure and ground state.", "The magnetic order is undecided, since the lowest states are too close to rank with confidence.", "The gap depends on the order: in r²SCAN and on the same k-points, another state, with opposed spins and no net moment, has a gap that is 0.06 eV wider."]}, "run_times": {"this_property": ["HSE06 single point with band energies (10 atoms, 32 k-points, bands at 2 k-points, spin-polarised): 24 s on 16 vCPUs (Intel Xeon).", "r²SCAN single point with independent-particle optics (10 atoms, 192 k-points, 96-point k-mesh for the optics, 79 bands, k·p interpolation between the k-points, spin-polarised): 97 s on 4 vCPUs (Intel Xeon).", "r²SCAN single point with independent-particle optics (10 atoms, 192 k-points, 1 k-point for the optics, 15 empty bands, spin-polarised): 90 s on 4 vCPUs (Intel Xeon).", "Together these used 19 vCPU-minutes."]}}